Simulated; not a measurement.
{"film": "amorphous In–Ga–Zn oxide (In:Ga:Zn = 1:3:2)", "defect": "one added H", "method": "Plane-wave PAW DFT in VASP 6.6.1, with the potentials In_d, Ga_d_GW, Zn, O and H, at 450 eV, in a periodic amorphous cell of about 72 metal atoms, made self-consistent at the one k-point (¼, ¼, ¼). Each run begins with a rough one in PBEsol, which in a charged cell gives a BRMIX warning, as it starts from neutral atoms. Every run is a single point at a structure that r²SCAN relaxed in our DFT code, in a cell that a learned potential had quenched. A defect's structure is a minimum from a search about one site. It needn't be the lowest there, nor its charge the stable one. The cell has one defect for about 100 O, and a uniform background cancels any charge. Its O are matched to the perfect film's by the least movement, which also names any vacant site, and a distance from the defect is from the nearest of that site and its H. r²SCAN and LAK are meta-GGAs, and HSE06 is a screened hybrid. A shift is a core electron's binding energy, as XPS sees it, less its element's mean in the perfect cell. An initial-state shift has no hole, and is that of the depth of r²SCAN's 1s level, for the metals too. A shift with the hole comes from the cost in total energy of taking an electron from one atom's O 1s, In 3d, Ga 2p or Zn 2p shell and out of the cell, while the valence electrons relax, without spin, and the atoms and the other core electrons are held. That cost less the 1s level's depth is set against its mean over eight O, or two atoms of that metal, drawn at random from the perfect cell, and the difference is added to the initial-state shift. A defect's cell is aligned with the perfect one on the levels of the half of the atoms that lie furthest from the defect. The atoms described are any hydroxyl's O, the nearest metal to any H on metal and, where electrons are trapped, the nearby metal or pair of metals whose spheres gain most s electrons in r²SCAN. Beside an H, those must also match the metals that hold the electrons in our DFT code. If that leaves no O or no metal, the most changed one is added, which is that within 4 Å whose 1s level the defect moves most, up or down. In, Ga and Zn count as bonded to O within 2.65, 2.35 and 2.5 Å, and to H within 2.45, 2.2 and 2.25, and H to O within 1.3.", "film's_making": "The film is modelled by 8 cubic, periodic and stoichiometric cells of 168 atoms, with no surface and no hydrogen of their own. A learned potential cooled each from a melt, at 10 K/ps from 1,900 to 700 K, at no pressure. r²SCAN relaxed the cells to zero pressure, though a cube keeps a shear stress of about 1 GPa, and aged them: it put a vacancy (neutral, and +2) or a proton at each O, or a hydride beside each metal atom, relaxed, undid that and relaxed again, and kept any form that was over 0.04 eV lower with no O–O or metal–metal bond. A wider search can still find lower ones. A sputtered or ALD film isn't made so, and its structure may differ.", "known_errors": "An initial-state shift can have the wrong sign beside a defect: in our first 450 or so defects, r²SCAN's hole added 0.4 to 1.0 eV at a hydroxyl, and took 0.3 to 1.0 eV from a metal with trapped electrons, 0.2 ± 0.1 from a hydride's metal and 0.1 ± 0.2 from an O beside a vacancy. Beside a charged defect that was alone, with no free carriers, the shifts would be roughly 0.2 eV higher for each positive charge and lower for each negative one, which can be 100% of them, and that isn't added. The few drawn atoms leave the zero of the shifts with a hole unsure by about 0.04 eV, or 8% of a shift of 0.5 eV. In five defects' cells, a cutoff of 600 eV or four k-points moved r²SCAN's shifts by at most 0.01 eV, or 2% of their mean size. Between gases, such shifts were within about 5% of those of PySCF with all electrons, though each metal had only two or three gases. No larger cell was tried, and no second code has repeated a film.", "lab_check": "Against hydroxyls' measured O 1s shifts in eight crystalline hydroxides and oxyhydroxides, r²SCAN's were 14% (0.16 eV) off on average, mostly too small, which passes our bar of 25%. LAK's and HSE06's were 12% off. In amorphous InGaZnO₄, ZnGa₂O₄ and ZnAl₂O₄, seven separations of O 1s from a metal's line, less the same in that metal's own oxide, were 92% (0.23 eV) off in r²SCAN, which misses that bar, though the sources themselves scatter by 0.1 to 0.3 eV. The shifts of metal–metal bonds in GaSe and InSe had the right sign and were 33% too small, but are too few for a test. No shift at a vacancy or a hydride was checked.", "series": "XPS shifts: added H atoms in amorphous In–Ga–Zn oxide (In:Ga:Zn = 1:3:2)", "cell": {"name": "cell 2, site 142", "atoms_with_no_defect": "In12 Ga36 Zn24 O96", "side_Å": 12.81, "film's_density_g/cm³": 5.48}, "charge": "−1", "hydrogen_is": "H on metal", "atoms_within_4_Å_of_the_defect_or_described_below,_by_their_numbers_in_this_cell,_xyz_in_Å": "H 168: 0.00 0.00 0.00; In 11: -1.03 1.47 0.18; Zn 65: 0.92 -1.84 -0.75; O 156: 1.83 0.94 1.52; O 128: -2.51 -0.03 -0.74; O 89: 2.27 -0.74 -1.51; O 82: -0.72 -2.09 -1.76; Zn 62: 1.44 0.85 -2.38; Zn 67: -2.56 -0.97 1.04; O 141: -1.07 -2.04 1.93; O 142: -0.74 1.78 2.35; Ga 12: 2.30 -0.73 2.02; O 126: -0.27 1.74 -2.63; O 136: 0.07 3.19 -0.30; O 93: 2.68 -1.92 0.70; Ga 28: -2.36 -1.30 -2.28; Ga 22: 1.04 2.16 2.66; O 151: 0.67 -3.74 0.01; O 72: 2.73 2.13 -1.67; In 7: 3.13 2.23 0.36; O 90: 1.25 -1.23 3.44; O 109: -2.90 2.56 0.25; Ga 47: -0.88 -3.67 1.06", "about_this_form": ["This form came from a search for H on metal, which usually isn't the lowest at this charge: in r²SCAN a hydroxyl beside a metal–metal bond is often lower.", "The film doesn't go back once this defect is undone, so its changes include a lasting rearrangement."], "atoms": [{"line": "O 1s of atom 93", "is": "the most changed O within 4 Å", "neighbours_(and_how_many_O_each_metal_has)": "Ga at 1.82 Å (4 O), Zn at 1.96 Å (5 O), Ga at 2.01 Å (5 O), Zn at 2.28 Å (4 O)", "from_the_defect_Å": 3.37, "in_the_perfect_film": "Ga at 1.87 Å (4 O), Ga at 1.90 Å (4 O), Zn at 2.09 Å (5 O), Zn at 2.27 Å (4 O)", "moved_from_there_Å": 0.28, "initial-state_shift_in_r²SCAN_eV": 0.33, "of_which_the_change_from_the_perfect_film_eV": -0.83, "shift_with_the_hole_eV": {"r²SCAN": 0.32, "LAK": 0.31, "HSE06": 0.33}}, {"line": "In 3d of atom 11", "is": "the nearest metal to an H on metal", "neighbours": "O at 2.09, 2.17, 2.21 and 2.30 Å; H at 1.80 Å; nearest metal Zn at 3.01 Å", "from_the_defect_Å": 1.8, "in_the_perfect_film": "O at 2.09, 2.12, 2.21, 2.21 and 2.23 Å; nearest metal Zn at 3.08 Å", "moved_from_there_Å": 0.15, "initial-state_shift_in_r²SCAN_eV": 0.46, "of_which_the_change_from_the_perfect_film_eV": 0.16, "shift_with_the_hole_eV": {"r²SCAN": 0.17, "LAK": 0.21, "HSE06": 0.22}}], "other_atoms_within_4_Å": {"columns": "the atom (and its neighbours), its distance from the defect in Å, its initial-state shift in r²SCAN, and the change in that from the perfect film, in eV", "rows": ["Zn 65 (4 O and 1 H, was 4 O) 2.19 0.43 -0.09", "O 156 (InGa2) 2.56 0.03 0.13", "O 128 (In2GaZn) 2.62 0.14 -0.34", "O 89 (Ga2Zn2, was InZn2) 2.82 -0.41 0.21", "O 82 (Ga2Zn) 2.83 -0.18 0.06", "Zn 62 (4 O) 2.91 -0.17 0.02", "Zn 67 (4 O) 2.93 0.52 0.01", "O 141 (Ga2Zn) 3.00 0.49 -0.16", "O 142 (InGa2) 3.04 0.39 -0.10", "Ga 12 (4 O) 3.15 0.00 -0.30", "O 126 (Ga2Zn) 3.17 0.24 0.22", "O 136 (InGaZn) 3.21 -0.17 0.10", "Ga 28 (5 O, was 4 O) 3.53 -0.14 -0.02", "Ga 22 (4 O) 3.58 0.07 0.05", "O 151 (Ga2Zn2) 3.80 0.48 -0.14", "O 72 (InGaZn) 3.84 -0.10 -0.04", "In 7 (6 O) 3.86 0.20 -0.09", "O 90 (Ga3) 3.86 0.18 -0.15", "O 109 (In3Zn) 3.88 0.02 0.12", "Ga 47 (4 O) 3.93 0.30 -0.03"]}, "initial-state_shifts_in_r²SCAN_of_the_cell's_96_O": {"mean_change_from_the_perfect_film_of_the_13_within_4_Å_eV": -0.07, "greatest_eV": {"here": 0.86, "at_the_same_sites_in_the_perfect_film": 1.16}, "number_over_+0.8_eV": {"here": 1, "at_the_same_sites_in_the_perfect_film": 2}}, "rough_addition_to_the_shifts_beside_the_defect_if_it_were_alone,_with_no_background_or_free_carriers,_as_a_point_charge_in_the_film's_calculated_static_permittivity_eV": -0.23, "mean_seconds_for_one_hole_on_16_vCPUs,_with_the_last_two_starting_from_r²SCAN's_orbitals": {"the start in PBEsol": 194, "r²SCAN": 321, "LAK": 274, "HSE06": 2035}, "run_times": ["r²SCAN ground state, with core levels and field gradients, in VASP, 2 runs (168 to 169 atoms): 569 to 660 s each on 16 vCPUs (AMD EPYC).", "single points with a core hole in r²SCAN, then LAK, then HSE06, in VASP, 2 runs (169 atoms): 2,726 to 2,928 s each on 16 vCPUs (AMD EPYC).", "LAK ground state, with core levels and field gradients, in VASP (169 atoms): 679 s on 16 vCPUs (AMD EPYC).", "HSE06 ground state, with core levels and field gradients, in VASP (169 atoms): 3,920 s on 16 vCPUs (AMD EPYC)."]}